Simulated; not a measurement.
{"formula": "K(O2)F2", "space_group": "C2/m", "property": "orbital make-up of the electronic states", "method": {"name": "r²SCAN+rVV10, with Löwdin's projections of the states", "program": "our DFT code", "known_error": "In our tests on 61 crystals, our DFT code and VASP agreed within 0.05 eV on a centre and 1 point on a share nine times in ten, but another choice of orbitals often changes a share by 10 to 60% of itself, and typically moves a centre by 0.1 eV, or by 0.3 for an early metal's d and 0.7 for a metal's p."}, "notes": ["Our DFT code projects the states on free atoms' orbitals, made orthogonal by Löwdin's method, and our own script averages over energy, so counts and shares are approximate.", "A shell's centre is the mean energy of the middle 80% of its filled states, over all its element's atoms, and its marks are the means around their 10% and 90% points. Its count includes its share of the bonds, so a formally empty shell has one too.", "What a shell has below the lowest energy that is counted, as in the 2s bands of N, O and F, is left out, so its count can be short.", "Energies are from the valence-band top, and states are counted down to −12 eV, or −17 for K 3p. A shell may have gaps between its marks, so its centre is a mean and needn't be a level. Weight in a distant band can pull a mark far out, and the centre too.", "The shares of the highest filled and the lowest empty state are means over any states that are degenerate with them. Those within 0.3 eV can differ, since a flatter band nearby can outweigh that state.", "The rest of the states lies in shells that aren't named, such as most elements' outer s, or in no orbital, as between the atoms. Most metals' empty p shells aren't projected on, so their neighbours' counts and shares take in part of that weight.", "The remaining notes are on the crystal's structure and ground state.", "Where the moments lie on non-metals, the gap in r²SCAN+rVV10 can be far narrower than a hybrid functional's.", "r²SCAN+rVV10 can choose the wrong magnetic order, or give one to a crystal that really has none."], "structure": {"cell": {"a": 6.445, "b": 4.005, "c": 6.297, "beta": 79.12}, "sites": [["K", "2a", 0, 0, 0], ["O", "4i", 0.409, 0, 0.507], ["F", "4i", 0.302, 0, 0.2189]], "relaxed_in": "r²SCAN+rVV10", "starting_structure": "a calculated one from the Alexandria database"}, "values": {"filled_shells": {"K 3p": {"electrons_per_atom": 6.0, "centre_eV": -9.47, "lower_mark_eV": -9.6, "upper_mark_eV": -9.4}, "O 2p": {"electrons_per_atom": 3.5, "centre_eV": -6.23, "lower_mark_eV": -8.3, "upper_mark_eV": -0.7}, "F 2p": {"electrons_per_atom": 5.6, "centre_eV": -0.74, "lower_mark_eV": -1.4, "upper_mark_eV": -0.3}}, "shares_within_0.3_eV_of_the_valence_band_top_percent": {"F 2p": 68, "O 2p": 31, "the rest": 2}, "shares_within_0.3_eV_of_the_conduction_band_bottom_percent": {"O 2p": 64, "F 2p": 34, "the rest": 2}, "shares_of_the_highest_filled_state_percent": {"O 2p": 53, "F 2p": 47, "the rest": 1}, "shares_of_the_lowest_empty_state_percent": {"O 2p": 64, "F 2p": 32, "the rest": 3}}, "ground_state": {"method": "r²SCAN+rVV10", "program": "our DFT code", "energy_above_hull_meV_per_atom": 54, "magnetic_order": "antiferromagnetic"}, "notes_on_the_results": {"notes": ["The highest energy at which K 3p holds most of the states is −9.30 eV, and the next band begins 0.75 eV above that."]}, "run_times": {"this_property": ["Our DFT code, r²SCAN+rVV10 single point with density of states (10 atoms, 96 k-points, 1,134-point k-mesh for the density of states, spin-polarised): 41 s on 16 vCPUs (Intel Xeon)."]}}